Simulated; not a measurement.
{"formula": "Sc3AlSi2", "space_group": "Immm", "property": "relaxed structure and formation energy", "method": {"name": "r²SCAN", "program": "dft", "known_error": "On alloys and other crystals with few anions or none in our tests, it missed measured formation enthalpies by 0.05 eV per atom and volumes by 1.5% on average. Its competing phases and elements may have used any of our builds. Put on one zero, their energies agreed within 0.13 meV per atom in nine of ten, but about one magnetic run in fifty ended in another state."}, "notes": ["A learned potential took the relaxation's first steps, and DFT finished it. No distortion of lower symmetry was looked for, except any that an order of spins or orbitals brings, so the crystal may be unstable against one.", "The hull is built from a list of measured and predicted phases of these elements, in the same method. Most of those were relaxed by a learned potential and then loosely by DFT, which in a few left the potential's cell as it was.", "In our tests the cohesive energies of 22 transition metals missed by 0.4 eV per atom on average, and a compound carries its elements' errors in proportion.", "The states at the Fermi level are averaged over about 0.1 eV.", "A label such as Sc1 counts that element's sites, in the structure's order.", "The formation energy is relative to hcp Sc (ferromagnetic in r²SCAN, unlike the real metal; the moments lower that metal by about 40 meV per Sc atom), fcc Al and diamond Si.", "Our list of phases has no other structure of this formula, so none was compared."], "values": {"formation_energy_eV_per_atom": -0.724, "energy_above_hull_meV_per_atom": 40, "cohesive_energy_eV_per_atom": 4.89, "band_gap_eV": 0.0, "states_at_fermi_level_per_eV_per_atom": 0.56, "unenhanced_sommerfeld_coefficient_mJ_per_K2_per_mol_of_atoms": 1.31, "density_g_per_cm3": 3.22, "volume_Å3_per_atom": 18.76, "magnetic_order": "none", "dimensions_of_bonding": 3, "is_polar": false, "nearest_neighbours_Å": {"Al–Si": 2.71, "Sc–Si": 2.76}, "neighbours": {"Sc1": "4 Si at 2.78 Å, 4 Al at 2.81 Å and 4 Sc at 3.15 Å [cuboctahedron]", "Sc2": "5 Si (1 at 2.76 and 4 at 2.87 Å), 6 Sc (2 at 3.15 and 4 at 3.55 Å) and 2 Al at 3.22 Å", "Al": "4 Si at 2.71 Å and 8 Sc (4 at 2.81 and 4 at 3.22 Å) [cuboctahedron]", "Si": "2 Al at 2.71 Å and 7 Sc (1 at 2.76, 2 at 2.78 and 4 at 2.87 Å)"}, "shortest_distances_of_other_pairs_Å": {"Si–Si": 3.79, "Al–Al": 3.87}, "lowest_mixture_of_other_formulas": [{"formula": "ScSi", "space_group": "Cmcm", "share_of_atoms": 0.417, "formation_energy_eV_per_atom": -0.87, "structure_is_from": "the Materials Project"}, {"formula": "Sc5Si3", "space_group": "P6_3/mcm", "share_of_atoms": 0.333, "formation_energy_eV_per_atom": -0.81, "structure_is_from": "the Materials Project"}, {"formula": "ScAl2", "space_group": "Fd-3m", "share_of_atoms": 0.25, "formation_energy_eV_per_atom": -0.53, "structure_is_from": "the Materials Project"}], "energy_above_that_mixture_meV_per_atom": 40}, "structure": {"cell": {"a": 3.869, "b": 4.073, "c": 14.287}, "sites": [["Sc", "2a", 0, 0, 0], ["Sc", "4j", 0.5, 0, 0.1743], ["Al", "2c", 0.5, 0.5, 0], ["Si", "4j", 0.5, 0, 0.3674]], "relaxed_in": "r²SCAN", "before_relaxation": {"source": "a calculated one from the Alexandria database", "space_group": "Immm", "cell": {"a": 3.865, "b": 4.076, "c": 14.317}, "sites": [["Sc", "2a", 0, 0, 0], ["Sc", "4j", 0.5, 0, 0.1747], ["Al", "2c", 0.5, 0.5, 0], ["Si", "4j", 0.5, 0, 0.3672]]}}, "notes_on_the_results": {"notes": ["The relaxed crystal is itself among the listed phases, one from Alexandria.", "No lower state came from starting with parallel or opposed spins. The first, coarse run had moments, which died in the relaxation."]}, "run_times": {"relaxation_and_ground_state": ["The learned potential PET-MAD, first guess at the structure, which DFT may not use (6 atoms): 10 s on 4 vCPUs (AMD EPYC).", "r²SCAN single point, 11 runs: from 6 s (6 atoms, 400 k-points, light settings) to 14 s (12 atoms, 160 k-points, spin-polarised, light settings) on 4 vCPUs (AMD EPYC), summing to 1.8 min.", "r²SCAN single point, 2 runs (12 atoms, 200 k-points, spin-polarised, light settings): 8 to 9 s each on 16 vCPUs (AMD EPYC).", "r²SCAN relaxation, 2 runs (6 atoms, 336 k-points, spin-polarised, 5 steps): 11 s each on 16 vCPUs (AMD EPYC).", "r²SCAN single point with band energies (6 atoms, 392 k-points, bands at 327 k-points): 7 s on 16 vCPUs (AMD EPYC).", "Together these used 20 vCPU-minutes."]}}